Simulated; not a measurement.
{"formula": "Na3Cd2PtO6", "space_group": "C2/m", "property": "electric field gradients and quadrupole couplings", "method": {"name": "r²SCAN", "program": "dft", "known_error": "In our tests on 74 crystals, none a known magnet or with a U, 83 quadrupole couplings lay typically 10% from the measured ones, but small ones can be far off, and in four salts with nearly degenerate d orbitals Fe's Mössbauer splittings were mostly 1.6 to 3 times too large."}, "notes": ["The gradients are for atoms at rest. Vzz is the tensor's principal value of largest size. A coupling is the size of eQVzz/h, for the isotope's tabulated quadrupole moment Q (Stone, IAEA, INDC(NDS)-0833, 2021). A site's number counts its element's sites in the structure's order.", "Spin–orbit coupling is left out, which can move the gradients at and beside Pt. In our tests it moved some heavy elements' by next to nothing, and Bi's in Bi₂Se₃ by over half.", "The gradients are those of the magnetic state, whose order, uneven filling of the orbitals or slight distortion can give a site a gradient or an asymmetry that the structure's symmetry forbids. Where it makes a site's atoms differ, the largest is given. An NQR line leaves out the hyperfine field of that order, which would split it.", "The remaining notes are on the crystal's structure and ground state.", "Without a U, r²SCAN can turn an insulating oxide or halide with moments into a metal.", "r²SCAN can give a metal moments that are too large, or that the real one lacks, and can choose the wrong order."], "caution": "Some of these results are doubtful; see the notes after them.", "structure": {"cell": {"a": 5.688, "b": 9.822, "c": 5.637, "beta": 110.27}, "sites": [["Na", "2a", 0, 0, 0], ["Na", "4g", 0, 0.333, 0], ["Cd", "4h", 0, 0.1676, 0.5], ["Pt", "2d", 0, 0.5, 0.5], ["O", "4i", 0.2783, 0, 0.7083], ["O", "8j", 0.2189, 0.3528, 0.7175]], "relaxed_in": "r²SCAN", "starting_structure": "a calculated one from the Alexandria database"}, "values": {"sites": {"Na1": {"Vzz_1e21_V_per_m2": 1.93, "asymmetry": 0.71, "Vzz_axis": "at 89° to its shortest bond (to O)", "isotope": "23Na", "quadrupole_coupling_size_MHz": 4.85, "highest_NQR_line_MHz": 2.62}, "Na2": {"Vzz_1e21_V_per_m2": -1.06, "asymmetry": 0.16, "Vzz_axis": "at 13° to its shortest bond (to O)", "isotope": "23Na", "quadrupole_coupling_size_MHz": 2.65, "highest_NQR_line_MHz": 1.33}, "Cd": {"Vzz_1e21_V_per_m2": 6.7, "asymmetry": 0.26}, "Pt": {"Vzz_1e21_V_per_m2": null}, "O1": {"Vzz_1e21_V_per_m2": 9.07, "asymmetry": 0.14, "isotope": "17O", "quadrupole_coupling_size_MHz": 5.61, "highest_NQR_line_MHz": 1.68}, "O2": {"Vzz_1e21_V_per_m2": 9.91, "asymmetry": 0.14, "isotope": "17O", "quadrupole_coupling_size_MHz": 6.14, "highest_NQR_line_MHz": 1.83}}}, "ground_state": {"method": "r²SCAN", "program": "dft", "energy_above_hull_meV_per_atom": 0, "magnetic_order": "ferromagnetic", "kind_of_order_is_decided_in_this_method": false}, "notes_on_the_results": {"notes": ["In 10²¹ V/m², Vzz comes out as +8.19 (asymmetry 0.04) at Pt. That isn't given as a value, since it's what is left of large parts that cancel, on which our codes have disagreed.", "At Cd, O1 and O2, a coarser mesh of k-points may change the gradient by up to a quarter, or by 0.04 × 10²¹ V/m² where it is small.", "The remaining notes are on the crystal's structure and ground state.", "The magnetic order is undecided, since the lowest states are too close to rank with confidence.", "The ground state's Fermi level lies about 0.4 eV below a gap of about 2.1 eV, with 1 hole between them for every 12 atoms.", "Spin–orbit coupling takes the ground state's density of states at the Fermi level from 0.38 to 0.49 per eV per atom."]}, "run_times": {"this_property": ["r²SCAN single point with electric field gradients, 2 runs (12 atoms, spin-polarised): 62 s (600 k-points) and 2.4 min (11×11×11 k-mesh) on 16 vCPUs (Intel Xeon)."]}}